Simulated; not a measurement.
{"film": "Ru", "face": "Ru(0001)", "precursor": "RuCp2", "co_reactants": ["O2", "NH3"], "abbreviations": {"CpH": "cyclopentadiene, C5H6", "Cp": "cyclopentadienyl, C5H5"}, "about": "A calculated cycle of thermal atomic layer deposition (ALD), in growth on one face of the film itself, so it says nothing of nucleation on another material. Its values are calculated, and use a measurement only where they say so. The precursor and the process may never have been tried, and volatility wasn't calculated. * marks an adsorbed species, (g) a gas and (s) a solid. Formulas show which atoms are joined, and no multiple bonds.", "caveat": "In rev-vdW-DF2's tests of this slab with Cl, CO and an adatom, a finer k-mesh than the energies' moved an energy of adsorption by up to 0.01 eV (0.5%), a wider cell (where the site was the same) by 0.01 eV (0.6%), and more held layers by 0.07 eV (3.3%), where the percentages are of those energies' mean size.", "series": ["Thermal ALD on Ru(0001) with O2 and then NH3, in which the metal's precursor changes", "Thermal ALD on Ru(0001) from RuCp2, in which the co-reactant changes", "Thermal ALD from RuCp2 and O2 and then NH3, in which the film or its face changes"], "method": {"slab": "The slab was cut from the crystal at rev-vdW-DF2's lattice (a = 2.711, c = 4.276 Å), and is 6.4 Å thick, with its lowest 50% of atoms held.", "dft": "Plane-wave PAW DFT in our DFT code. Each adsorbed fragment and each step was calculated alone on a slab about 11 to 14 Å wide. Learned potentials proposed poses and paths, and rev-vdW-DF2 gave the structures and the adsorbates' harmonic vibrations. r²SCAN+rVV10, optB88-vdW and RPBE are single points on those. optB88-vdW is close kin to rev-vdW-DF2, so their agreement shows little. RPBE has no dispersion, and can leave a molecule unbound on those structures, which acts as a false barrier to its landing, so its kinetics means little for bulky precursors.", "network": "The steps were listed by rule: the loss of each ligand, the scissions of small fragments, chosen transfers of H and of ligands, and the ways to volatile products. A step outside that list may be faster. A metal complex or silane that any of our cycles doses is taken only in the pose in which it lands, even where a step makes it on the face. Some have a form that is lower by 0.2 to about 2 eV, so such a step can be far too slow. A larger ligand breaks down only by the one or two routes that a rough search with the learned potential PET-MAD found easiest, and takes H in one order. That choice matters: for one Ru precursor, adding other cycles' carbon fragments cut the growth 7 to 600 times, and the precursor's own deposition thousands of times.", "rates": "Harmonic transition-state theory, on the adsorbates' own modes less a saddle's lowest, with those under 50 cm⁻¹ raised to that, and ideal gases with their full entropy. There's no tunnelling, and equivalent paths count once. Diffusion and a molecule's landing in its adsorbed state are assumed to have no barrier. An atom joins or leaves a solid, with no barrier, as a bare adatom. On a flat face a lone one usually lies well above the solid, so the last ligand may leave more easily at a real step or island. A metal atom can also do so with one of the face's O, as at a kink, and in a further run with one halogen. Either can give etching, which may or may not be real. Where DFT's layers of a compound film's own elements, or of Al or Zn, gather into islands, atoms also pass straight between those and the solids, which can speed etching as well as growth, though a step's values are a lone adatom's. Other atoms first have to leave theirs.", "simulation": "Our own mean-field rate equations, with 15 sites a nm² and nothing fitted to measurements, ran from the clean face for up to 100 cycles. Residues can go on building up for thousands, so even a growth that isn't marked as still changing may later fall, or stop. By-products never return, one with a metal, Si or B but no C or H leaves no faster than its vapour pressure in that functional allows (where it isn't also a reactant, and the calculated solids and 100 Pa of O2 can make it up; RPBE's is often many powers of ten above the others', and can give false etching), and the face keeps its structure. In a cycle, residues stay on top and block the face, and a solid that their chemical potentials favour is only noted. The precursor was also run by itself, on the steps that all its cycles on this face share, and once more with its metal's carbides, nitrides, oxides and phosphides free to grow and one atomic layer of the film within reach. Any carbon of its own can also become graphite, with no barrier, in a third such run, and in no other. In those three its own O, and its N except on a nitride, are crowded as its other fragments are. No other solid has a surface of its own, so the model can miss the growth of an oxide that ends a real window. The cycles ended sooner only where they repeated exactly, or were very slow to integrate. Any others are marked as still changing if their deposit varied by over 5% plus 0.005 atoms a nm² in the last 30, unless they swing. A swing's mean can depend on the time steps. Bare foreign adatoms that are under 1e-20 a site name no solid, unless the face also holds islands of them, or bare carbon chains.", "crowding": "A fragment's binding weakens as in DFT's layers of it, or of one with the same two or more atoms other than H, and steeply beyond the densest, which a small cell can make too sharp for a large ligand. Any other, and NH3, is raised by the layer's spreading pressure times its van der Waals footprint, and if it's volatile by at most its binding. Any attraction in DFT's layers is left out, unless single atoms gather into islands. A gas with a calculated vapour pressure counts as volatile above 1e-4 Pa, a sharp switch that can itself start or stop the growth. Only this cycle's own layers lend their curves, so another cycle on this face may crowd the same fragment differently. A molecule that may lie on top of the layer takes almost no room, so one that evaporates slowly can pile up past a layer. A metal complex's saddle is raised as its reactants are, and any other by the mean of its two sides. There are no hydrogen bonds between unlike species, so NH3 and H2O are hindered too much. In 5678 of our rev-vdW-DF2 calculations of a fragment or a saddle in a layer of another, made after this rule was chosen, the mean rise was 0.52 eV, and 0.80 eV by this rule, whose mean error was 0.50 eV (77% of the rises' mean size). 40% of those layers were of O, CO, Cl or F, and 75% on pure metals. A full layer can jam, since a step's products need their whole size in it, which can give a false lack of growth. Growth can be very sensitive to those sizes: making one residue 7% smaller cut one cycle's a hundredfold, and giving fragments that differ only in H their own sizes, in place of one, moved some onsets by over 200 K, in several functionals alike. The model also assumes that H crowds only H, that bare metal atoms crowd only each other, that a co-reactant's own O, N, halogen, Si, B, Al or Zn species crowd only each other (but for O beside a halide or oxide precursor), and that all the rest crowd each other. In DFT's layers those groups do crowd each other. The assumption stands in for a real layer's defects and for reactions on top of it, so the groups' amounts can add up to more than a real face holds. One further run has a single group. Where a layer was calculated in two cells, and its lone fragment binds more strongly in the wider one than in the narrower, that gain is left out, as is any smaller repulsion."}, "checks_against_measurements": ["This model missed our pass mark against published processes (70% of each outcome right, and temperatures within 50 K, better than guessing their median and 75% in order). So did an earlier version, whose cases guided its changes. It ran at its own doses, on flat faces, and is fitted to no case, but wasn't built blind to any. Growth counted, self-limited or not, at any temperature that the paper tried, unless one foreign solid stayed favoured. The figures are rev-vdW-DF2's. Its new cases are too few for a pass. Of 6 processes that grew the metal, it grew it in 3, but all of those are just old cases with one more dose. In 6 that grew an oxide or a nitride, it grew no metal, but nothing else either. For 7 precursors, its temperatures of decomposition were a mean 219 K from the published ones (42% of the absolute temperature; +162 K with its sign), or 120 K (23%; +40 K) if their carbon can become graphite, against 85 K for guessing their median. Many of the published ones are only upper bounds, and one is disputed. On the old cases, which are no test of the changes, it grew the metal in 19 of the 24 that did (RPBE in 4, and rev-vdW-DF2 in 2 if every adsorbate crowds every other), and wrongly in 3 of the 11 that didn't. It was off by 78 K (16%; +58 K) in 18 lowest reported temperatures of growth, against 47 K for guessing, and by 267 K (50%; +255 K) in 8 of decomposition, or 126 K (24%; +37 K) with graphite, against 86 K. Temperatures outside 50 to 650 °C count as those ends, and without graphite 9 of the 15 precursors didn't decompose below 650 °C. Most of the processes that grew the metal burn the ligands of Ru, Rh or Ir, and none confirms the model's growth from a chloride, or of a silicide or an aluminide.", "Against the tabulated enthalpies of 26 whole reactions of 12 precursors (halides, carbonyls and RuO₄), for each molecule of precursor, the mean absolute error was 1.57 eV (47% of the mean size) in rev-vdW-DF2, 1.59 (47%) in r²SCAN+rVV10, 1.94 (57%) in optB88-vdW and 1.76 (52%) in RPBE. Every one was too far uphill in every method, so the methods' spread doesn't show this error. VASP repeated three of them in all but RPBE, and was a further 0.05 to 0.36 eV uphill (2% to 13% of the error). In rev-vdW-DF2, 93 differences between them of over 0.3 eV (5.1 on average) were 15% off, and 95% had the right sign. So rev-vdW-DF2 missed our pass mark (0.5 eV and 15%). For 3 that burn two precursors' ligands, the mean absolute error was 5.53 eV (8.9% of the mean size) in rev-vdW-DF2, 4.46 (7.1%) in r²SCAN+rVV10, 5.67 (9.1%) in optB88-vdW and 4.88 (7.8%) in RPBE. So rev-vdW-DF2 missed our pass mark (the same).", "Against 15 barriers of small molecules on Ru, Rh, Ir and NiAl, derived from measurements (three are those of functionals that match molecular beams, one of them RPBE), the mean absolute error was 0.41 eV (46% of the mean size) in rev-vdW-DF2, 0.50 (55%) in r²SCAN+rVV10, 0.35 (39%) in optB88-vdW and 0.16 (18%) in RPBE. On average rev-vdW-DF2 put the 7 from the gas 0.56 eV (77%) too low, the 5 splittings on the surface 0.29 eV (31%) too low and the 3 recombinations 0.28 eV (22%) too high. In rev-vdW-DF2, 29 differences between them of over 0.2 eV (0.87 on average) were 58% off, and 86% had the right sign. So rev-vdW-DF2 missed our pass mark (0.2 eV and 25%, with differences under 50% off and 85% right in sign). RPBE met it. Trends between faces are barely tested. No measured case had a halogen, a precursor or a large ligand, or was on Mo or a silicide.", "Against 9 binding energies of H, O and small molecules on Ru, Rh and Ir, derived from measurements, the mean absolute error was 0.33 eV (29% of the mean size) in rev-vdW-DF2, 0.49 (43%) in r²SCAN+rVV10, 0.33 (29%) in optB88-vdW and 0.29 (25%) in RPBE. In rev-vdW-DF2, all of them were too strong. RPBE's error is mostly that of NH₃ and two alkanes, which it binds too weakly or not at all. So rev-vdW-DF2 missed our pass mark (0.2 eV and 25%, with differences under 50% off and 85% right in sign). Trends between faces are barely tested. No measured case had a halogen, a precursor or a large ligand, or was on Mo or a compound."], "this_network": {"fragments": 93, "steps": {"with a saddle": 161, "with no saddle on their lowest proposed path": 3, "with an estimated top": 3}, "layers": 18}, "how_steps_are_given": "All are for the bare face, and count from reactants that lie apart, so crowding changes them. A rate is the constant times each reactant's coverage, and a landing's is for one site at its dose's pressure. The lists of fastest steps rank only scissions, chosen transfers and desorption, and not additions or most other reverse steps, which may be faster.", "cycle": {"simulation": "rev-vdW-DF2's at 350 °C", "outcome": "self-limited growth", "its last cycle's balance for each Ru atom, to two figures, without traces but with side reactions, which an endless supply of gas can make huge": "RuCp2(g) + 9.8 O2(g) → Ru(s) + 9.1 CO2(g) + 0.91 CO(g) + 4.4 H2(g) + 0.59 H2O(g)", "route": "One closed route along that cycle's net flows, for one unit of Ru. Others run beside it, so its net reaction needn't be the balance. On balance this route takes up no NH3.", "net": {"reaction": "RuCp2(g) + 10 O2(g) → Ru(s) + 10 CO2(g) + 5 H2(g)", "electronic energy, and free energy at 200, 300 and 400 °C with each gas at 1 bar, in eV": {"rev-vdW-DF2": [-40.62, -43.25, -43.69, -44.14], "r²SCAN+rVV10": [-39.77, -42.41, -42.84, -43.3], "optB88-vdW": [-40.94, -43.57, -44.01, -44.46], "RPBE": [-40.0, -42.63, -43.07, -43.52]}, "by_other_methods": {"about": "Enthalpy at 298 K, partly from measurement. The gases and the solid's free atoms are in each method, in Gaussians, with rev-vdW-DF2's vibrations. It has no spin–orbit coupling, whose lowering of a heavy atom would put deposition further downhill. No rate or simulation uses it. Against the tabulated enthalpies of 12 reductions of gaseous halides and oxides by H₂, the mean absolute error was 0.46 eV (20% of the mean size) in ωB97M-V, 0.55 (23%) in ωB97M(2) and 0.35 (15%) in CCSD(T). So ωB97M-V missed our pass mark (0.5 eV and 15%). On the 26 reactions by which the slabs' methods were checked, the mean absolute error was 0.72 eV (21% of the mean size) in ωB97M-V, 0.85 (25%) in ωB97M(2) and 0.32 (9.4%) in CCSD(T). On the 3 that burn ligands, the mean absolute error was 1.68 eV (2.7% of the mean size) in ωB97M-V, 1.68 (2.7%) in ωB97M(2) and 0.32 (2.1%) in CCSD(T) (on the 1 that gave a value). No scored case had Rh or Ir.", "enthalpy_at_25_°C_eV": {"CCSD(T)": -42.75, "ωB97M-V": -42.28, "ωB97M(2)": -42.01}}}, "doses": [{"dose": "RuCp2", "sum": "RuCp2(g) → Ru(s) + 2 CCHCHC* + 3 H2(g) + 2 C*", "steps": [{"step": "RuCp2(g) → RuCp2*", "rev-vdW-DF2": [-1.12, 0.0, 3.7, 3.7, 3.6], "r²SCAN+rVV10": [-1.43, 0.0, 3.7, 3.7, 3.6], "optB88-vdW": [-1.06, 0.0, 3.7, 3.7, 3.6], "RPBE": [0.53, 0.53, -5.1, -3.9, -3.1]}, {"step": "RuCp2* → Ru(cyclo[CCHCHCHCH])(Cp)* + H*", "rev-vdW-DF2": [-2.46, 0.27, 11.1, 11.3, 11.5], "r²SCAN+rVV10": [-2.57, 0.28, 10.9, 11.2, 11.4], "optB88-vdW": [-2.38, 0.31, 10.6, 11.0, 11.3], "RPBE": [-1.73, 0.23, 11.5, 11.7, 11.9], "bonds_at_the_saddle": "C–H 1.50 Å", "log10_prefactor": 13.7}, {"step": "Ru(cyclo[CCHCHCHCH])(Cp)* → Ru(Cp)* + cyclo[CCHCHCHCH]*", "rev-vdW-DF2": [0.47, 0.79, 4.9, 6.3, 7.4], "r²SCAN+rVV10": [0.43, 0.83, 4.5, 6.0, 7.1], "optB88-vdW": [0.45, 0.77, 5.1, 6.5, 7.5], "RPBE": [0.3, 0.75, 5.3, 6.7, 7.7], "bonds_at_the_saddle": "Ru–C 2.85 Å", "log10_prefactor": 13.3}, {"step": "Ru(Cp)* → Ru(cyclo[CCHCHCHCH])* + H*", "rev-vdW-DF2": [-0.18, 0.96, 3.2, 4.7, 5.8], "r²SCAN+rVV10": [-0.27, 0.98, 3.0, 4.5, 5.6], "optB88-vdW": [0.02, 1.08, 1.9, 3.7, 4.9], "RPBE": [0.57, 1.27, -0.1, 2.0, 3.5], "bonds_at_the_saddle": "C–H 1.51 Å", "log10_prefactor": 13.1}, {"step": "Ru(cyclo[CCHCHCHCH])* → Ru* + cyclo[CCHCHCHCH]*", "rev-vdW-DF2": [0.45, 0.8, 4.8, 6.3, 7.4], "r²SCAN+rVV10": [0.51, 0.89, 3.9, 5.5, 6.7], "optB88-vdW": [0.44, 0.77, 5.2, 6.6, 7.6], "RPBE": [0.42, 0.79, 5.0, 6.5, 7.5], "bonds_at_the_saddle": "Ru–C 2.68 Å", "log10_prefactor": 13.4}, {"step": "cyclo[CCHCHCHCH]* → CHCHCHCHC*", "times": "2", "rev-vdW-DF2": [-0.91, 0.58, 7.0, 8.0, 8.8], "r²SCAN+rVV10": [-1.05, 0.6, 6.8, 7.9, 8.6], "optB88-vdW": [-0.84, 0.62, 6.6, 7.7, 8.5], "RPBE": [-0.83, 0.61, 6.7, 7.8, 8.5], "bonds_at_the_saddle": "C–C 1.95 Å", "log10_prefactor": 13.2}, {"step": "CHCHCHCHC* → CCHCHCHC* + H*", "times": "2", "rev-vdW-DF2": [-0.42, 0.15, 12.3, 12.5, 12.6], "r²SCAN+rVV10": [-0.45, 0.15, 12.4, 12.5, 12.7], "optB88-vdW": [-0.41, 0.17, 12.2, 12.4, 12.5], "RPBE": [-0.42, 0.15, 12.4, 12.5, 12.7], "bonds_at_the_saddle": "C–H 1.54 Å", "log10_prefactor": 13.9}, {"step": "CCHCHCHC* → CCHCCHC* + H*", "times": "2", "rev-vdW-DF2": [0.57, 1.16, 2.6, 4.5, 5.8], "r²SCAN+rVV10": [0.56, 1.18, 2.4, 4.2, 5.6], "optB88-vdW": [0.7, 1.29, 1.2, 3.3, 4.8], "RPBE": [0.69, 1.28, 1.4, 3.4, 4.9], "bonds_at_the_saddle": "C–H 1.55 Å", "log10_prefactor": 14.6}, {"step": "CCHCCHC* → CCHC* + CHC*", "times": "2", "rev-vdW-DF2": [0.12, 1.18, 1.5, 3.7, 5.2], "r²SCAN+rVV10": [0.03, 1.19, 1.4, 3.6, 5.1], "optB88-vdW": [0.18, 1.19, 1.4, 3.5, 5.0], "RPBE": [0.13, 1.2, 1.3, 3.5, 5.0], "bonds_at_the_saddle": "C–C 2.12 Å", "log10_prefactor": 14.0}, {"step": "CHC* → CH* + C*", "times": "2", "rev-vdW-DF2": [-0.3, 1.04, 2.1, 3.9, 5.3], "r²SCAN+rVV10": [-0.41, 1.07, 1.8, 3.7, 5.1], "optB88-vdW": [-0.32, 1.03, 2.2, 4.0, 5.4], "RPBE": [-0.26, 1.05, 2.0, 3.9, 5.2], "bonds_at_the_saddle": "C–C 2.12 Å", "log10_prefactor": 13.1}, {"step": "Ru* → Ru(s)", "reaction_energy_eV": {"rev-vdW-DF2": -1.34, "r²SCAN+rVV10": -1.37, "optB88-vdW": -1.26, "RPBE": -1.24}}, {"step": "CCHC* + H* → CHCHC*", "times": "2", "rev-vdW-DF2": [-0.09, 0.56, 7.3, 8.3, 9.1], "r²SCAN+rVV10": [-0.06, 0.6, 6.9, 8.0, 8.8], "optB88-vdW": [-0.17, 0.56, 7.3, 8.4, 9.1], "RPBE": [-0.14, 0.56, 7.3, 8.4, 9.1], "bonds_at_the_saddle": "C–H 1.67 Å", "log10_prefactor": 13.3}, {"step": "CHCHC* + CH* → CHCHCHC*", "times": "2", "rev-vdW-DF2": [0.01, 0.84, 3.6, 5.2, 6.4], "r²SCAN+rVV10": [0.1, 0.97, 2.2, 4.1, 5.4], "optB88-vdW": [0.03, 0.88, 3.3, 4.9, 6.1], "RPBE": [0.0, 0.85, 3.6, 5.2, 6.3], "bonds_at_the_saddle": "C–C 1.91 Å", "log10_prefactor": 12.6}, {"step": "CHCHCHC* → CCHCHC* + H*", "times": "2", "rev-vdW-DF2": [-0.25, 0.32, 10.8, 11.3, 11.6], "r²SCAN+rVV10": [-0.27, 0.32, 10.8, 11.2, 11.5], "optB88-vdW": [-0.21, 0.35, 10.5, 11.0, 11.3], "RPBE": [-0.23, 0.33, 10.7, 11.2, 11.5], "bonds_at_the_saddle": "C–H 1.60 Å", "log10_prefactor": 14.0}, {"step": "2 H* → H2*, with no saddle by assumption", "times": "3", "note": "Many starts of H2* fell apart as they relaxed on the learned potential PET-MAD, so the simulation lets it split and rejoin with no saddle, beside any path that has one. DFT didn't test that.", "reaction_energy_eV": {"rev-vdW-DF2": 0.71, "r²SCAN+rVV10": 0.77, "optB88-vdW": 0.67, "RPBE": 0.66}}, {"step": "H2* → H2(g)", "times": "3", "rev-vdW-DF2": [0.52, 0.52, 9.1, 9.9, 10.5], "r²SCAN+rVV10": [0.69, 0.69, 7.3, 8.5, 9.3], "optB88-vdW": [0.44, 0.44, 9.9, 10.6, 11.1], "RPBE": [0.28, 0.28, 11.6, 12.0, 12.3], "log10_prefactor": 14.5}]}, {"dose": "O2", "sum": "2 CCHCHC* + 10 O2(g) + 2 C* → 10 CO2(g) + 2 H2(g)", "steps": [{"step": "CCHCHC* → CHCHC* + C*", "times": "2", "rev-vdW-DF2": [0.28, 1.3, -0.4, 1.9, 3.6], "r²SCAN+rVV10": [0.14, 1.3, -0.4, 2.0, 3.6], "optB88-vdW": [0.3, 1.33, -0.7, 1.7, 3.4], "RPBE": [0.34, 1.35, -1.0, 1.5, 3.2], "bonds_at_the_saddle": "C–C 2.00 Å", "log10_prefactor": 13.4}, {"step": "CHCHC* → CCHC* + H*", "times": "2", "rev-vdW-DF2": [0.09, 0.65, 7.6, 8.6, 9.3], "r²SCAN+rVV10": [0.06, 0.66, 7.5, 8.5, 9.2], "optB88-vdW": [0.17, 0.73, 6.7, 7.9, 8.7], "RPBE": [0.14, 0.7, 7.0, 8.1, 8.9], "bonds_at_the_saddle": "C–H 1.67 Å", "log10_prefactor": 14.3}, {"step": "CCHC* → CHC* + C*", "times": "2", "rev-vdW-DF2": [-0.33, 0.91, 4.3, 5.9, 7.1], "r²SCAN+rVV10": [-0.47, 0.86, 4.7, 6.3, 7.4], "optB88-vdW": [-0.3, 0.95, 3.9, 5.6, 6.8], "RPBE": [-0.27, 0.96, 3.7, 5.5, 6.7], "bonds_at_the_saddle": "C–C 1.90 Å", "log10_prefactor": 13.9}, {"step": "O2(g) → O2*", "times": "10", "rev-vdW-DF2": [-1.0, 0.0, 5.2, 5.1, 5.1], "r²SCAN+rVV10": [-0.82, 0.0, 5.2, 5.1, 5.1], "optB88-vdW": [-1.02, 0.0, 5.2, 5.1, 5.1], "RPBE": [-0.36, 0.0, 5.2, 5.0, 4.7]}, {"step": "CHC* → CH* + C*", "times": "2", "values": "as above"}, {"step": "O2* → 2 O*, with no saddle by assumption", "times": "10", "note": "Many starts of O2* fell apart as they relaxed on the learned potential PET-MAD, so the simulation lets it split and rejoin with no saddle, beside any path that has one. DFT didn't test that.", "reaction_energy_eV": {"rev-vdW-DF2": -5.12, "r²SCAN+rVV10": -5.59, "optB88-vdW": -5.11, "RPBE": -4.73}}, {"step": "CH* → C* + H*", "times": "2", "rev-vdW-DF2": [0.05, 0.84, 5.2, 6.6, 7.6], "r²SCAN+rVV10": [-0.04, 0.82, 5.4, 6.8, 7.8], "optB88-vdW": [0.11, 0.9, 4.6, 6.1, 7.2], "RPBE": [0.12, 0.9, 4.7, 6.2, 7.2], "bonds_at_the_saddle": "C–H 1.62 Å", "log10_prefactor": 14.1}, {"step": "C* + O* → CO*", "times": "10", "rev-vdW-DF2": [0.25, 2.28, -10.4, -6.1, -3.2], "r²SCAN+rVV10": [0.44, 2.51, -12.7, -8.1, -4.8], "optB88-vdW": [0.18, 2.3, -10.6, -6.3, -3.3], "RPBE": [-0.21, 2.21, -9.6, -5.5, -2.6], "bonds_at_the_saddle": "C–O 1.77 Å", "log10_prefactor": 13.9}, {"step": "CO* + O* → CO2*", "times": "10", "rev-vdW-DF2": [1.39, 1.67, -4.9, -1.8, 0.4], "r²SCAN+rVV10": [1.45, 1.85, -6.7, -3.3, -0.9], "optB88-vdW": [1.46, 1.68, -5.0, -1.9, 0.3], "RPBE": [1.5, 1.68, -4.9, -1.8, 0.3], "bonds_at_the_saddle": "O–C 1.69 Å", "log10_prefactor": 12.9}, {"step": "CO2* → CO2(g)", "times": "10", "rev-vdW-DF2": [0.5, 0.5, 10.9, 11.8, 12.4], "r²SCAN+rVV10": [0.74, 0.74, 8.3, 9.7, 10.6], "optB88-vdW": [0.45, 0.45, 11.4, 12.2, 12.8], "RPBE": [-0.37, 0.0, 13.0, 13.1, 13.1], "log10_prefactor": 16.2}, {"step": "2 H* → H2*, with no saddle by assumption", "times": "2", "values": "as above"}, {"step": "H2* → H2(g)", "times": "2", "values": "as above"}]}]}, "competing_reactions": {"fastest_steps_of_each_reactant_and_ligand": {"RuCp2*": [{"step": "RuCp2* → Ru(cyclo[CCHCHCHCH])(Cp)* + H*", "values": "as above"}, {"step": "RuCp2* → RuCp2(g)", "rev-vdW-DF2": [1.12, 1.12, 4.2, 6.2, 7.6], "r²SCAN+rVV10": [1.43, 1.43, 0.9, 3.4, 5.2], "optB88-vdW": [1.06, 1.06, 4.8, 6.7, 8.0], "RPBE": [-0.53, 0.0, 13.0, 13.1, 13.1], "log10_prefactor": 16.0}, {"step": "RuCp2* + O* → Ru(cyclo[CCHCHCHCH])(Cp)* + OH*", "rev-vdW-DF2": [-1.73, 0.83, 4.5, 5.9, 6.9], "r²SCAN+rVV10": [-1.76, 0.93, 3.4, 5.0, 6.1], "optB88-vdW": [-1.68, 0.83, 4.5, 5.9, 6.9], "RPBE": [-1.06, 0.81, 4.8, 6.1, 7.1], "bonds_at_the_saddle": "C–H 1.68 Å, H–O 1.97 Å", "log10_prefactor": 13.2}], "O2*": [{"step": "O2* → 2 O*", "note": "Its lowest proposed path had no saddle. Any further barrier is the height of a pose on that path over the lowest one.", "rev-vdW-DF2": [-5.12, 0.0, 13.0, 13.1, 13.1], "r²SCAN+rVV10": [-5.59, 0.0, 13.0, 13.1, 13.1], "optB88-vdW": [-5.11, 0.0, 13.0, 13.1, 13.1], "RPBE": [-4.73, 0.0, 13.0, 13.1, 13.1], "log10_prefactor": 13.1}, {"step": "O2* → O2(g)", "rev-vdW-DF2": [1.0, 1.0, 5.8, 7.5, 8.7], "r²SCAN+rVV10": [0.82, 0.82, 7.7, 9.1, 10.1], "optB88-vdW": [1.02, 1.02, 5.5, 7.3, 8.5], "RPBE": [0.36, 0.36, 12.6, 13.1, 13.1], "log10_prefactor": 16.3}], "NH3*": [{"step": "NH3* → NH3(g)", "rev-vdW-DF2": [1.19, 1.19, 3.7, 5.6, 7.0], "r²SCAN+rVV10": [1.3, 1.3, 2.4, 4.6, 6.1], "optB88-vdW": [1.17, 1.17, 3.9, 5.8, 7.2], "RPBE": [0.64, 0.64, 9.5, 10.4, 11.1], "log10_prefactor": 16.1}, {"step": "NH3* + O* → NH2* + OH*", "rev-vdW-DF2": [0.55, 1.15, 1.0, 3.0, 4.4], "r²SCAN+rVV10": [0.57, 1.22, 0.3, 2.4, 3.9], "optB88-vdW": [0.58, 1.14, 1.1, 3.1, 4.5], "RPBE": [0.66, 1.13, 1.2, 3.2, 4.6], "bonds_at_the_saddle": "N–H 2.07 Å, H–O 0.99 Å", "log10_prefactor": 13.1}, {"step": "NH3* → NH2* + H*", "rev-vdW-DF2": [-0.18, 1.21, 1.0, 3.0, 4.4], "r²SCAN+rVV10": [-0.24, 1.24, 0.7, 2.8, 4.2], "optB88-vdW": [-0.12, 1.27, 0.4, 2.5, 3.9], "RPBE": [-0.01, 1.36, -0.6, 1.7, 3.2], "bonds_at_the_saddle": "N–H 1.42 Å", "log10_prefactor": 13.7}], "(Cp)*": [{"step": "(Cp)* → cyclo[CCHCHCHCH]* + H*", "rev-vdW-DF2": [0.32, 0.89, 5.0, 6.4, 7.5], "r²SCAN+rVV10": [0.28, 0.9, 4.9, 6.4, 7.4], "optB88-vdW": [0.4, 0.95, 4.3, 5.9, 7.0], "RPBE": [0.4, 0.95, 4.3, 5.9, 7.0], "bonds_at_the_saddle": "C–H 1.68 Å", "log10_prefactor": 14.2}, {"step": "(Cp)* → CHCHCHCHCH*", "rev-vdW-DF2": [-0.11, 0.89, 3.7, 5.2, 6.3], "r²SCAN+rVV10": [-0.25, 0.92, 3.3, 4.9, 6.1], "optB88-vdW": [0.02, 0.95, 3.0, 4.7, 5.9], "RPBE": [0.03, 0.96, 3.0, 4.6, 5.8], "bonds_at_the_saddle": "C–C 1.97 Å", "log10_prefactor": 13.0}, {"step": "(Cp)* + O* → cyclo[CCHCHCHCH]* + OH*", "rev-vdW-DF2": [1.05, 1.76, -4.4, -1.4, 0.8], "r²SCAN+rVV10": [1.09, 1.85, -5.4, -2.2, 0.1], "optB88-vdW": [1.09, 1.83, -5.1, -2.0, 0.3], "RPBE": [1.06, 1.82, -5.1, -1.9, 0.3], "bonds_at_the_saddle": "C–H 1.55 Å, H–O 1.18 Å", "log10_prefactor": 14.1}]}, "the_precursor_alone": {"gases_given_off_less_taken_up_per_nm2": {"H2(g)": 3.9, "RuCp2(g)": -2.0}, "left_on_each_nm2": {"CCHCHCHC*": 3.9}, "one_of_its_routes": "RuCp2(g) → Ru(s) + 2 CCHCHCHC* + 2 H2(g)", "steps": [{"step": "RuCp2(g) → RuCp2*", "values": "as above"}, {"step": "RuCp2* → Ru(cyclo[CCHCHCHCH])(Cp)* + H*", "values": "as above"}, {"step": "Ru(cyclo[CCHCHCHCH])(Cp)* → Ru(Cp)* + cyclo[CCHCHCHCH]*", "values": "as above"}, {"step": "Ru(Cp)* → Ru(cyclo[CCHCHCHCH])* + H*", "values": "as above"}, {"step": "Ru(cyclo[CCHCHCHCH])* → Ru* + cyclo[CCHCHCHCH]*", "values": "as above"}, {"step": "cyclo[CCHCHCHCH]* → CHCHCHCHC*", "times": "2", "values": "as above"}, {"step": "CHCHCHCHC* → CCHCHCHC* + H*", "times": "2", "values": "as above"}, {"step": "2 H* → H2*, with no saddle by assumption", "times": "2", "values": "as above"}, {"step": "H2* → H2(g)", "times": "2", "values": "as above"}, {"step": "Ru* → Ru(s)", "values": "as above"}]}, "by_thermodynamics": {"RuCp2": {"reaction": "RuCp2(g) → Ru(s) + 15/2 C(s) + 5/2 CH4(g)", "electronic energy, and free energy at 200, 300 and 400 °C with each gas at 1 bar, in eV": {"rev-vdW-DF2": [-4.56, -5.42, -5.58, -5.74], "r²SCAN+rVV10": [-4.64, -5.5, -5.66, -5.82], "optB88-vdW": [-4.73, -5.59, -5.76, -5.91], "RPBE": [-3.37, -4.23, -4.39, -4.54]}}, "O2": {"reaction": "Ru(s) + O2(g) → RuO2(s)", "electronic energy, and free energy at 200, 300 and 400 °C with each gas at 1 bar, in eV": {"rev-vdW-DF2": [-3.52, -2.56, -2.37, -2.18], "r²SCAN+rVV10": [-3.73, -2.77, -2.58, -2.4], "optB88-vdW": [-3.79, -2.83, -2.64, -2.45], "RPBE": [-2.5, -1.54, -1.35, -1.16]}}, "NH3": {"reaction": "NH3(g) → 3/2 H2(g) + 1/2 N2(g)", "electronic energy, and free energy at 200, 300 and 400 °C with each gas at 1 bar, in eV": {"rev-vdW-DF2": [0.84, -0.01, -0.12, -0.24], "r²SCAN+rVV10": [0.99, 0.14, 0.03, -0.09], "optB88-vdW": [0.77, -0.08, -0.19, -0.31], "RPBE": [0.8, -0.05, -0.16, -0.28]}}}, "decomposition_in_the_gas": {"method": "Single points in Gaussian bases in our DFT code, on PBE0-D3(BJ) structures, for the single steps that a search with the learned potential OrbMol-v2 found likeliest. Saddles have transition-state theory's rates, and bonds that break without one a ceiling, from rejoining at every collision. Surfaces, chains and routes of several steps aren't counted, and can be far faster. Against 5 measured rates of silanes' and aluminium alkyls' eliminations at high pressure, the rates were off by a mean factor of 18.1 in ωB97M-V, 19.8 in PBE0-D3(BJ) and 86.0 in r²SCAN-D4. So ωB97M-V missed our pass mark (tenfold, with differences under 50% off and 85% right in sign). No transition metal's rate was checked, nor the slowing at low pressure. These rates aren't in the simulation.", "RuCp2": {"fastest_at_400_°C": "RuCp2 → Ru(cyclo[CCHCHCHCH])Cp + H", "log10 of a ceiling on the calculated channels' forward rate per second at 200, 300 and 400 °C": {"ωB97M-V": [-35.8, -26.4, -19.7], "PBE0-D3(BJ)": [-33.4, -24.4, -18.0], "r²SCAN-D4": [-32.1, -23.3, -17.1], "ωB97M(2)": [-35.1, -25.8, -19.2], "CCSD(T)": [-34.8, -25.5, -19.0]}}, "O2": {"fastest_at_400_°C": "O2 → 2 O", "log10 of a ceiling on the calculated channels' forward rate per second at 200, 300 and 400 °C": {"ωB97M-V": [-48.3, -38.7, -32.0], "PBE0-D3(BJ)": [-49.1, -39.4, -32.5], "r²SCAN-D4": [-51.4, -41.2, -34.1], "ωB97M(2)": [-47.9, -38.4, -31.7], "CCSD(T)": [-45.8, -36.6, -30.2]}}, "NH3": {"fastest_at_400_°C": "NH3 → NH2 + H", "log10 of a ceiling on the calculated channels' forward rate per second at 200, 300 and 400 °C": {"ωB97M-V": [-38.2, -29.6, -23.6], "PBE0-D3(BJ)": [-36.8, -28.6, -22.7], "r²SCAN-D4": [-36.3, -28.1, -22.3], "ωB97M(2)": [-38.4, -29.8, -23.8], "CCSD(T)": [-37.9, -29.4, -23.5]}}}}, "simulated_growth": {"about": "Simulated every 25 °C. Growth is the metal's atoms a nm² in the last cycle, and counts from 0.15. That deposit may then still be changing, by tenfold or more. What one reactant deposits otherwise is named at about that share, and etching is a net loss of the metal. Such rates assume an endless supply of gas. Self-limited growth needn't be saturated, since the cycle may clear the residues that stop a reactant by itself. A window is where growth is self-limited, the metal's share of the deposit is within 9 at.% of the film's, the precursor doesn't go on depositing with its residues, and no foreign solid is named. One is named only if it's favoured at the end of every dose (in unlimited growth, of the precursor's), among the elements and the incomplete set of compounds, nearly all binary, that were calculated. The face also has to hold over one atom a nm² of each of its foreign elements, even if only in whole ligands, so a solid may be favoured within a window too. Of several, the one that gains most for each of its atoms is named, though another may be more stable. Where the cycles swing, and no solid passes that test in all of them, one that passes it in over half of them is named. All four functionals put every checked deposition from a halide, a carbonyl or RuO4 too far uphill, by about half of its enthalpy's mean size, so a lack of growth, or etching, may be false even where they agree.", "doubt": "The precursor's carbon has no sink in the model's main runs, so any that stays shuts the face, and limits the growth by assumption. A lack of deposition by the precursor alone, or a window's upper end, is therefore no sign that it's stable. In the other limit, if its carbon can also become graphite with no barrier, which may be too easy, the precursor alone first goes on depositing at 375 °C in rev-vdW-DF2. RuO2 leaves as fast as its vapour pressure in the model allows at 500 °C in RPBE. That rate is an upper bound, and the pressure can be several powers of ten off, so any etching, onset or end of growth there is unsure. Such swings need the model's uniform layer, and may not be real. Whether rev-vdW-DF2 has a window rests on which adsorbates are assumed to crowd each other.", "rev-vdW-DF2": {"Ru in a cycle": [0, 0, 1.9, 1.9, 2.2], "Ru from the precursor alone, with no sink for its carbon": [0, 0, 0, 0, 0, 0, 0], "Ru from the precursor alone, if its residues can form solids, and its carbon graphite, with no barrier": [0, 0, 0, 0, 0, 0, 2.0], "where_the_layer_swings_from_cycle_to_cycle_so_that_the_last_ones'_mean_is_given": "200 °C", "C left in broken ligands by its first dose": [9.9, 20, 20, 20, 20, 20, 20], "at_175_°C_where_the_cycles_give_no_growth": {"left_on_each_nm2": {"O*": 16, "CCHCHCHC*": 2.1, "CCHC*": 1.1, "CCHCHC*": 0.78}}}, "r²SCAN+rVV10": {"outcomes": {"50 to 250 °C": "no growth of Ru, with solid RuO2 favoured", "275 to 325 °C": "self-limited growth, with solid RuO2 favoured", "350 to 650 °C": "self-limited growth"}, "°C": [100, 150, 300, 350], "Ru in a cycle": [0, 0, 0, 0.066, 1.9, 1.9, 2.0], "Ru from the precursor alone, with no sink for its carbon": [0.0052, 0, 0, 0, 0, 0, 0], "Ru from the precursor alone, if its residues can form solids, and its carbon graphite, with no barrier": [0.0052, 0, 0, 0, 0, 0, 0.84], "where_the_layer_swings_from_cycle_to_cycle_so_that_the_last_ones'_mean_is_given": "250 °C", "C left in broken ligands by its first dose": [9.8, 19, 20, 20, 20, 20, 20], "at_250_°C_where_the_cycles_give_no_growth": {"left_on_each_nm2": {"O*": 16, "RuO(Cp)*": 3.0}}}, "optB88-vdW": {"outcomes": {"50 to 200 °C": "no growth of Ru, with solid RuO2 favoured", "250 °C": "no growth of Ru, with solid RuO2 favoured", "275 to 350 °C": "self-limited growth, with solid RuO2 favoured", "375 to 650 °C": "self-limited growth"}, "°C": [100, 150, 300, 350], "Ru in a cycle": [0, 0, 0, 0, 1.9, 2.0, 2.1], "Ru from the precursor alone, with no sink for its carbon": [0, 0, 0, 0, 0, 0], "Ru from the precursor alone, if its residues can form solids, and its carbon graphite, with no barrier": [0, 0, 0, 0, 0.18, 2.0], "where_the_layer_swings_from_cycle_to_cycle_so_that_the_last_ones'_mean_is_given": "225 °C", "C left in broken ligands by its first dose": [9.4, 15, 20, 20, 20, 20, 20], "at_200_°C_where_the_cycles_give_no_growth": {"left_on_each_nm2": {"O*": 16, "CCHCHC*": 2.2, "CCHC*": 1.4, "RuO(Cp)*": 0.39}, "most_limiting_step": "None was confirmed. Making CCHC* → CHC* + C* ten times faster both ways raises the growth a few cycles later from 6.6e-08 to 1.5e-06, the most of 53 tried that pile up no residue, but that gain fades. No other step was followed so long."}}, "RPBE": {"outcomes": {"50 to 300 °C": "no growth of Ru, with solid RuO2 favoured", "325 to 650 °C": "etching"}, "°C": [100, 150, 300, 350], "Ru in a cycle": [0, 0, 0, 0, -0.0096, -1.1, -1.2], "Ru from the precursor alone, with no sink for its carbon": [0, 0, 0, 0, 0, 0, 0], "Ru from the precursor alone, if its residues can form solids, and its carbon graphite, with no barrier": [0, 0, 0, 0, 0, 0, 0], "C left in broken ligands by its first dose": [0, 0, 0, 0, 0, 0, 0.011], "at_300_°C_where_the_cycles_give_no_growth": {"left_on_each_nm2": {"O*": 14}}}, "rev-vdW-DF2, if every adsorbate crowds every other": {"50 to 175 °C": "no growth of Ru, with solid RuO2 favoured", "200 to 375 °C": "no growth of Ru, with solid C favoured", "400 to 450 °C": "self-limited growth, with solid C favoured", "475 to 650 °C": "self-limited growth"}}, "one_simulated_cycle": {"about": "Only the largest amounts are given.", "doses": [{"dose": "RuCp2", "gases_given_off_less_taken_up": {"H2(g)": 5.4, "CO2(g)": 3.0, "RuCp2(g)": -1.9, "CO(g)": 1.8, "H2O(g)": 0.9}, "left_after_its_purge": {"O*": 7.0, "CCHCHC*": 3.2, "C*": 0.81, "CCHC*": 0.31}}, {"dose": "O2", "gases_given_off_less_taken_up": {"O2(g)": -19, "CO2(g)": 15, "H2(g)": 3.1, "H2O(g)": 0.25}, "left_after_its_purge": {"O*": 16}}, {"dose": "NH3", "gases_given_off_less_taken_up": {"O2(g)": 0.0058}, "left_after_its_purge": {"O*": 16}}]}, "simulated_window_up_to_400_°C": {"r²SCAN+rVV10": "350 to 400 °C", "optB88-vdW": "375 to 400 °C", "RPBE": "none", "rev-vdW-DF2, if every adsorbate crowds every other": "none", "what the precursor's own deposition leaves of each window if its carbon can also become graphite with no barrier": {"r²SCAN+rVV10": "350 to 375 °C", "optB88-vdW": "none"}, "caveat": "Within rev-vdW-DF2's window, a long dose of the precursor by itself favours solid C. It might go on decomposing on that solid, which the model can't show, so a real window may end far lower.", "solids_within_a_cycle": "The model keeps such atoms on top, for another dose to remove, so a real film may be less pure, or that solid.", "self-limited growth, without the window's other conditions": {"r²SCAN+rVV10": "275 to 400 °C", "optB88-vdW": "225 and 275 to 400 °C", "RPBE": "none"}}}